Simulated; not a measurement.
{"formula": "Cs2TlTaO4", "space_group": "Imm2", "property": "orbital make-up of the electronic states", "method": {"name": "r²SCAN, with Löwdin's projections of the states", "program": "our DFT code", "known_error": "In our tests on 61 crystals, our DFT code and VASP agreed within 0.05 eV on a centre and 1 point on a share nine times in ten, but another choice of orbitals often changes a share by 10 to 60% of itself, and typically moves a centre by 0.1 eV, or by 0.3 for an early metal's d and 0.7 for a metal's p."}, "notes": ["Our DFT code projects the states on free atoms' orbitals, made orthogonal by Löwdin's method, and our own script averages over energy, so counts and shares are approximate.", "A shell's centre is the mean energy of the middle 80% of its filled states, over all its element's atoms, and its marks are the means around their 10% and 90% points. Its count includes its share of the bonds, so a formally empty shell has one too.", "What a shell has below the lowest energy that is counted, as in the 2s bands of N, O and F, is left out, so its count can be short.", "Energies are from the valence-band top, and states are counted down to −12 eV, or −17 for Cs 5p and Tl 6s. A shell may have gaps between its marks, so its centre is a mean and needn't be a level. Weight in a distant band can pull a mark far out, and the centre too.", "The shares of the highest filled and the lowest empty state are means over any states that are degenerate with them. Those within 0.3 eV can differ, since a flatter band nearby can outweigh that state.", "The empty d shell of Cs isn't projected on, so the other atoms' shares take in part of that weight.", "These states are calculated without spin–orbit coupling, which would split Cs 5p, Ta 5d and Tl 6p.", "The remaining notes are on the crystal's structure and ground state.", "In a wide-gap oxide of Ti, V, Nb, Ta, Mo or W, the gap in r²SCAN is typically 0 to 15% below the measured edge of absorption, by our tests.", "With spin–orbit coupling a gap in r²SCAN is usually too narrow, so it needn't be nearer the real one than the gap without."], "caution": "Some of these results are doubtful; see the notes after them.", "structure": {"cell": {"a": 6.358, "b": 8.885, "c": 6.946}, "sites": [["Cs", "4d", 0, 0.2492, 0], ["Tl", "2a", 0, 0, 0.4584], ["Ta", "2b", 0, 0.5, 0.555], ["O", "4c", 0.2605, 0, 0.2103], ["O", "4d", 0, 0.3274, 0.4078]], "relaxed_in": "r²SCAN", "starting_structure": "a calculated one from the Open Quantum Materials Database"}, "values": {"filled_shells": {"Cs 5p": {"electrons_per_atom": 5.9, "centre_eV": -6.88, "lower_mark_eV": -7.1, "upper_mark_eV": -6.2}, "Tl 6s": {"electrons_per_atom": 1.7, "centre_eV": -3.09, "lower_mark_eV": -5.0, "upper_mark_eV": -0.2}, "Tl 6p": {"electrons_per_atom": 0.8, "centre_eV": -2.19, "lower_mark_eV": -6.6, "upper_mark_eV": -0.4}, "Ta 5d": {"electrons_per_atom": 2.6, "centre_eV": -2.5, "lower_mark_eV": -3.8, "upper_mark_eV": -2.0}, "O 2p": {"electrons_per_atom": 5.0, "centre_eV": -1.55, "lower_mark_eV": -3.2, "upper_mark_eV": -0.5}}, "shares_within_0.3_eV_of_the_valence_band_top_percent": {"O 2p": 72, "Tl 6s": 17, "Tl 6p": 4, "Ta 5d": 2, "the rest": 5}, "shares_within_0.3_eV_of_the_conduction_band_bottom_percent": {"Tl 6p": 46, "Ta 5d": 6, "O 2p": 4, "Tl 6s": 2, "the rest": 41}, "shares_of_the_highest_filled_state_percent": {"O 2p": 72, "Tl 6s": 19, "Tl 6p": 4, "Ta 5d": 1, "the rest": 3}, "shares_of_the_lowest_empty_state_percent": {"Tl 6p": 47, "Ta 5d": 6, "O 2p": 4, "Tl 6s": 2, "the rest": 40}}, "ground_state": {"method": "r²SCAN", "program": "our DFT code", "energy_above_hull_meV_per_atom": 5, "magnetic_order": "none"}, "notes_on_the_results": {"notes": ["The highest energy at which Cs 5p holds most of the states is −6.58 eV, and the next band begins 1.80 eV above that.", "The rest of the states lies in shells that aren't named, such as most elements' outer s, or in no orbital, as between the atoms. At the conduction-band bottom it is so large that the named shells are a poor description. Most metals' empty p shells aren't projected on, so their neighbours' counts and shares take in part of that weight."]}, "run_times": {"this_property": ["Our DFT code, r²SCAN single point with density of states (8 atoms, 5×5×5 k-mesh, 11×11×11 k-mesh for the density of states): 36 s on 16 vCPUs (Intel Xeon)."]}}